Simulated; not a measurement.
{"material": "amorphous SiO₂/largely crystalline HfO₂ with an oxide layer of 50% Ga and 50% Tc", "family": "dipole layers between amorphous silica and largely crystalline hafnia", "design": {"dopant": "Ga", "codopant": "Tc", "share": 50}, "added_cations_1e14_per_cm2": {"Ga": 3.63, "Tc": 3.63}, "method": "Learned potentials made this structure. NEP89 quenched the two films, and PET-MAD relaxed them, and then, with every mass set to 25 u, melted the middle of the stack at 5000 K, held it at 3200 K for 4.5 ps, cooled it to 1400 K in 9 ps and then to 100 K, and relaxed it. r²SCAN at 500 eV (PAW, Γ point, dipole correction) then relaxed it for up to 12 steps, towards 0.12 eV/Å. Atoms tagged 0 stayed where the potentials put them, and those tagged 2 moved as one body. The undoped stacks' and crystalline oxides' values were calculated beforehand in the DFT code, with the same PAW files. A threshold shift is the vacuum step of a blank, which is the same stack with a layer of HfO₂, less this stack's. In trials with Tc alone, no chain of bonds joined the silica to the hafnia in 8 of 11 cells. The shift of such a cell is that of two separate faces with the oxide between them, and not of a bonded gate stack.", "check_against_measurements": "This method missed its check: for six elements, differences between mean shifts were 0.32 V off, where 0.25 was allowed and predicting no change gives 0.44. That supports a large change's direction, and not its size. The other quantities are unchecked. No measured shift was compared for Ga. No measured shift was compared for Tc.", "limits": "There is no silicon channel, gate metal or fixed charge, and the layer was put at the interface by hand. The potentials have no explicit long-range electrostatics. PET-MAD's energies favour large dipoles more than r²SCAN's do, so it probably exaggerates differences between layers. The slab's free faces can set its gap. The melt's height is fixed by an assumed volume for each oxide, which the added thickness mostly repeats.", "note": "This is one small glass. Its step scatters from glass to glass by 0.6 to 1.2 V, depending on the layer, so only the mean of many is a prediction. A state's shares are as the DFT code divides it among the atoms, and another division would give other shares.", "zero_of_the_shifts": "The blank only adds HfO₂ to HfO₂, which should shift nothing, yet its vacuum step lies 0.26 ± 0.05 V from that of the stack with no layer, for an unknown cause. So the zero of these shifts is unsure by about that much, and those from the blank were mostly more negative than the measured ones. This layer's mean shift is negative from the blank and positive from the stack with no layer, so the calculation doesn't show which way it moves a threshold.", "threshold_shift_of_all_cells_V": {"mean": -0.066, "standard_error": 0.079, "cells": 108, "mean_from_the_stack_with_no_layer": 0.228}, "left_out_of_the_mean_because": "the gap was under 0.2 eV", "r2SCAN": {"vacuum_step_hafnia_less_silica_eV": -0.494, "slab_gap_eV": 0.096, "highest_filled_state_shares": {"Si": 0.06, "O": 0.92, "Hf": 0.0, "Ga": 0.0, "Tc": 0.02}, "lowest_empty_state_shares": {"Si": 0.02, "O": 0.48, "Hf": 0.0, "Ga": 0.0, "Tc": 0.49}, "threshold_shift_V": -1.371, "largest_force_left_eV_per_angstrom": 0.077, "dopants": {"Ga": {"effective_coordination_number": 3.91, "oxygen_bond_angstrom": 1.849, "share_of_its_oxygens_on_Si": 0.31, "share_of_its_oxygens_on_Hf": 0.5}, "Tc": {"effective_coordination_number": 4.11, "oxygen_bond_angstrom": 1.745, "share_of_its_oxygens_on_Si": 0.33, "share_of_its_oxygens_on_Hf": 0.28}}, "Si_O_Si_bridges": 40, "oxygens_on_one_Si": 15, "O_O_bonds": 0}, "structure_from_the_learned_potentials": {"cell_angstrom": [10.5, 10.5, 31.0], "elements": "Si O O O O Si O Si O O O O O O O O Si O O O O Si Si O Si Si Si Si O O O O O O O O O Si O O O Si Si O O O Si O Si Si Si Si O O Si O O O O O O O Si Si O O Si Si O Si O O O O O O O Hf O O O O O O Hf Hf Hf Hf Hf Hf Hf O O Hf Hf Hf Hf Hf Hf Hf Hf Hf Hf O O O O O Hf O O O Hf O O Hf O O O O O O O O O O O O O Hf O O Hf O O O O O Hf O O O O O O O Ga O O Tc Tc O O O O O O Tc Ga O O O O O Ga Ga Tc O O O O O", "tags": "0000011001100101111111111000100010000001101111100111010010010100111111102211121211121211122221211111122122122111212211122212221222112222111221121111111111111111111111111111", "positions_angstrom": [[9.438, 1.567, 7.629], [3.667, 6.087, 7.788], [10.252, 8.343, 6.009], [7.912, 2.169, 7.782], [0.241, 3.894, 8.91], [1.443, 10.394, 11.526], [0.13, 2.094, 15.836], [0.986, 3.529, 7.537], [6.335, 0.138, 7.544], [0.124, 6.727, 13.37], [5.704, 0.396, 11.676], [3.45, 8.221, 9.312], [4.907, 9.695, 5.652], [1.941, 3.272, 10.933], [9.073, 8.654, 8.508], [2.418, 8.43, 15.229], [2.606, 9.544, 14.032], [8.04, 1.216, 10.769], [10.152, 8.02, 11.02], [2.604, 0.952, 11.896], [4.11, 9.61, 13.446], [6.273, 7.028, 11.0], [9.619, 1.522, 10.567], [1.601, 9.312, 12.755], [0.113, 6.735, 11.805], [6.342, 1.71, 7.899], [2.511, 9.424, 8.722], [1.383, 8.343, 6.212], [0.144, 9.789, 16.583], [2.467, 2.821, 7.659], [5.47, 8.047, 7.592], [5.261, 2.635, 7.083], [5.011, 4.803, 14.16], [9.355, 0.16, 6.848], [1.267, 4.969, 6.863], [10.402, 2.577, 6.773], [9.43, 6.233, 9.249], [3.481, 10.419, 6.064], [10.253, 1.352, 9.023], [1.78, 9.995, 10.01], [5.456, 6.51, 9.703], [2.72, 5.62, 6.542], [3.639, 4.724, 18.498], [0.696, 5.429, 11.17], [5.879, 1.86, 9.459], [5.381, 8.193, 11.715], [2.406, 2.499, 12.29], [7.583, 8.795, 6.263], [6.082, 9.27, 6.728], [6.476, 1.627, 10.934], [5.415, 9.567, 12.535], [9.027, 7.616, 9.733], [2.229, 6.995, 5.778], [10.449, 0.503, 11.513], [9.071, 9.065, 6.919], [2.196, 9.582, 5.493], [4.222, 5.066, 17.047], [1.453, 8.596, 7.818], [3.56, 4.339, 5.876], [7.637, 7.779, 10.602], [3.37, 10.364, 7.704], [2.375, 5.942, 14.565], [4.518, 7.212, 8.601], [3.714, 2.834, 6.562], [9.828, 3.053, 11.089], [0.221, 4.455, 14.788], [1.059, 3.053, 14.956], [0.772, 5.975, 14.741], [7.655, 10.14, 16.19], [0.532, 3.957, 10.481], [3.869, 2.98, 12.784], [3.457, 1.497, 5.632], [0.328, 9.871, 23.48], [3.832, 2.098, 23.688], [5.546, 0.752, 21.64], [2.224, 0.605, 17.596], [6.67, 9.454, 13.606], [7.331, 0.625, 25.069], [3.793, 1.368, 19.927], [7.327, 9.871, 23.482], [9.264, 0.68, 21.42], [5.579, 8.771, 21.836], [2.256, 3.47, 21.622], [5.579, 7.032, 25.5], [7.337, 10.113, 21.393], [3.83, 0.624, 25.068], [7.366, 4.841, 21.337], [1.869, 2.247, 19.869], [2.02, 7.608, 20.172], [2.079, 8.462, 23.965], [9.08, 3.216, 23.984], [9.078, 4.59, 25.454], [2.08, 1.775, 25.504], [0.384, 4.963, 21.377], [5.579, 8.462, 23.964], [9.034, 2.204, 20.126], [9.162, 7.543, 20.233], [3.863, 4.903, 21.386], [5.654, 2.204, 20.189], [3.729, 10.234, 21.357], [5.579, 7.634, 20.059], [7.328, 5.882, 25.079], [3.828, 5.882, 25.078], [5.562, 6.067, 21.378], [9.078, 7.031, 25.5], [5.578, 9.836, 25.432], [0.32, 8.867, 20.086], [2.077, 4.59, 25.453], [5.58, 3.214, 23.985], [8.936, 3.418, 21.875], [0.173, 3.501, 20.076], [7.295, 4.614, 16.989], [0.329, 5.881, 25.078], [4.651, 4.013, 19.602], [3.827, 4.622, 23.499], [0.33, 0.625, 25.068], [1.805, 0.668, 21.274], [2.19, 8.708, 21.878], [3.84, 8.77, 19.916], [0.328, 4.623, 23.498], [5.579, 4.59, 25.453], [7.33, 4.624, 23.498], [7.486, 7.431, 15.631], [0.329, 2.1, 23.689], [9.082, 9.834, 25.433], [2.078, 7.031, 25.498], [7.517, 6.166, 19.63], [3.829, 7.346, 23.683], [0.328, 7.345, 23.681], [9.079, 8.461, 23.965], [7.074, 2.356, 15.408], [9.086, 5.982, 21.611], [2.081, 3.214, 23.984], [9.08, 1.774, 25.506], [7.329, 7.345, 23.682], [7.331, 2.1, 23.69], [2.385, 3.722, 18.566], [7.324, 8.7, 19.965], [7.413, 6.557, 17.645], [5.582, 1.774, 25.507], [2.08, 9.837, 25.433], [2.165, 6.069, 21.627], [8.991, 8.704, 21.905], [3.824, 9.87, 23.48], [7.394, 3.498, 19.844], [6.263, 3.027, 11.787], [0.09, 8.088, 17.144], [3.461, 6.101, 19.455], [0.381, 6.362, 19.848], [2.657, 9.635, 16.744], [7.771, 9.016, 14.958], [4.299, 9.525, 16.967], [8.59, 2.147, 17.721], [6.435, 5.737, 12.0], [5.816, 2.255, 17.84], [5.582, 3.487, 21.855], [0.169, 1.317, 19.012], [5.108, 4.381, 12.444], [3.478, 4.777, 15.42], [9.068, 7.646, 18.08], [7.299, 1.007, 19.875], [1.921, 8.298, 17.833], [2.543, 3.253, 15.556], [2.454, 0.268, 15.12], [0.222, 0.972, 17.214], [0.296, 10.078, 21.542], [7.191, 2.847, 16.998], [0.124, 6.736, 15.98], [3.976, 5.165, 11.518], [9.304, 9.065, 14.324], [5.783, 7.408, 18.049], [1.253, 2.553, 13.403]]}, "structure_after_r2SCAN": {"cell_angstrom": [10.5, 10.5, 31.0], "elements": "Si O O O O Si O Si O O O O O O O O Si O O O O Si Si O Si Si Si Si O O O O O O O O O Si O O O Si Si O O O Si O Si Si Si Si O O Si O O O O O O O Si Si O O Si Si O Si O O O O O O O Hf O O O O O O Hf Hf Hf Hf Hf Hf Hf O O Hf Hf Hf Hf Hf Hf Hf Hf Hf Hf O O O O O Hf O O O Hf O O Hf O O O O O O O O O O O O O Hf O O Hf O O O O O Hf O O O O O O O Ga O O Tc Tc O O O O O O Tc Ga O O O O O Ga Ga Tc O O O O O", "tags": "0000011001100101111111111000100010000001101111100111010010010100111111102211121211121211122221211111122122122111212211122212221222112222111221121111111111111111111111111111", "positions_angstrom": [[9.438, 1.567, 7.629], [3.667, 6.087, 7.788], [10.252, 8.343, 6.009], [7.912, 2.169, 7.782], [0.241, 3.894, 8.91], [1.52, 10.504, 11.502], [0.382, 2.405, 15.748], [0.986, 3.529, 7.537], [6.335, 0.138, 7.544], [0.329, 7.02, 13.366], [5.764, 0.456, 11.59], [3.45, 8.221, 9.312], [4.907, 9.695, 5.652], [2.041, 3.456, 10.824], [9.073, 8.654, 8.508], [2.614, 8.727, 15.234], [2.789, 9.747, 13.982], [8.095, 1.267, 10.755], [10.2, 8.066, 10.969], [2.642, 1.122, 11.791], [4.294, 9.736, 13.415], [6.343, 7.095, 10.963], [9.673, 1.554, 10.571], [1.776, 9.459, 12.727], [0.201, 6.848, 11.824], [6.342, 1.71, 7.899], [2.511, 9.424, 8.722], [1.383, 8.343, 6.212], [0.519, 10.178, 16.498], [2.467, 2.821, 7.659], [5.47, 8.047, 7.592], [5.261, 2.635, 7.083], [5.202, 4.886, 14.088], [9.355, 0.16, 6.848], [1.267, 4.969, 6.863], [10.402, 2.577, 6.773], [9.43, 6.233, 9.249], [3.481, 10.419, 6.064], [10.253, 1.352, 9.023], [1.812, 10.042, 9.998], [5.482, 6.555, 9.708], [2.72, 5.62, 6.542], [3.953, 5.32, 18.376], [0.61, 5.46, 11.254], [5.902, 1.922, 9.45], [5.496, 8.23, 11.754], [2.5, 2.672, 12.172], [7.583, 8.795, 6.263], [6.082, 9.27, 6.728], [6.543, 1.698, 10.903], [5.577, 9.65, 12.499], [9.075, 7.63, 9.724], [2.229, 6.995, 5.778], [10.503, 0.543, 11.52], [9.071, 9.065, 6.919], [2.196, 9.582, 5.493], [4.531, 5.608, 16.894], [1.453, 8.596, 7.818], [3.56, 4.339, 5.876], [7.697, 7.846, 10.585], [3.37, 10.364, 7.704], [2.614, 6.252, 14.452], [4.518, 7.212, 8.601], [3.714, 2.834, 6.562], [9.921, 3.066, 11.113], [0.463, 4.778, 14.741], [1.286, 3.366, 14.868], [1.024, 6.292, 14.722], [7.983, 10.691, 15.933], [0.552, 4.027, 10.47], [4.007, 3.083, 12.63], [3.457, 1.497, 5.632], [0.682, 10.55, 23.335], [4.187, 2.776, 23.543], [5.892, 1.415, 21.506], [2.554, 1.061, 17.454], [6.902, 9.642, 13.488], [7.685, 1.304, 24.923], [4.135, 2.0, 19.774], [7.681, 10.549, 23.336], [9.61, 1.352, 21.276], [5.927, 9.44, 21.668], [2.604, 4.123, 21.458], [5.933, 7.71, 25.354], [7.686, 10.776, 21.25], [4.185, 1.302, 24.922], [7.702, 5.492, 21.209], [2.212, 2.881, 19.761], [2.374, 8.234, 20.067], [2.433, 9.141, 23.819], [9.434, 3.894, 23.839], [9.432, 5.268, 25.308], [2.435, 2.454, 25.359], [0.714, 5.603, 21.233], [5.934, 9.14, 23.819], [9.37, 2.865, 19.98], [9.511, 8.197, 20.116], [4.205, 5.555, 21.258], [5.992, 2.846, 20.058], [4.085, 10.872, 21.211], [5.942, 8.298, 19.914], [7.683, 6.56, 24.933], [4.183, 6.561, 24.933], [5.883, 6.73, 21.218], [9.433, 7.709, 25.354], [5.932, 10.515, 25.286], [0.68, 9.509, 19.953], [2.431, 5.268, 25.308], [5.935, 3.892, 23.84], [9.295, 4.099, 21.711], [0.521, 4.136, 19.919], [7.618, 5.218, 16.802], [0.683, 6.56, 24.932], [4.98, 4.639, 19.464], [4.182, 5.3, 23.354], [0.684, 1.304, 24.922], [2.151, 1.313, 21.137], [2.565, 9.371, 21.732], [4.187, 9.4, 19.752], [0.682, 5.302, 23.352], [5.933, 5.268, 25.307], [7.684, 5.302, 23.353], [8.034, 7.943, 15.499], [0.684, 2.779, 23.543], [9.436, 10.513, 25.287], [2.432, 7.71, 25.352], [7.84, 6.811, 19.522], [4.184, 8.024, 23.537], [0.683, 8.023, 23.535], [9.434, 9.139, 23.819], [7.425, 2.913, 15.28], [9.429, 6.65, 21.477], [2.436, 3.892, 23.839], [9.435, 2.452, 25.361], [7.683, 8.023, 23.536], [7.686, 2.778, 23.544], [2.717, 4.301, 18.374], [7.685, 9.358, 19.814], [7.758, 7.13, 17.56], [5.936, 2.453, 25.361], [2.435, 10.515, 25.287], [2.503, 6.716, 21.503], [9.346, 9.388, 21.751], [4.179, 10.549, 23.334], [7.726, 4.158, 19.695], [6.388, 3.096, 11.774], [0.46, 8.47, 17.081], [3.757, 6.697, 19.293], [0.72, 7.001, 19.7], [2.929, 10.062, 16.644], [8.159, 9.51, 14.77], [4.578, 9.971, 16.773], [8.916, 2.795, 17.608], [6.565, 5.756, 11.9], [6.14, 2.886, 17.696], [5.936, 4.156, 21.707], [0.509, 1.908, 18.896], [5.244, 4.474, 12.404], [3.67, 5.125, 15.403], [9.387, 8.238, 17.965], [7.64, 1.661, 19.731], [2.261, 8.746, 17.776], [2.798, 3.566, 15.407], [2.693, 0.563, 14.952], [0.556, 1.356, 17.174], [0.633, 10.741, 21.402], [7.522, 3.453, 16.859], [0.438, 7.051, 15.987], [4.084, 5.321, 11.565], [9.646, 9.673, 14.046], [6.148, 8.025, 17.883], [1.406, 2.852, 13.312]]}, "run_times": ["melt and quench of 2 cells with the learned potential PET-MAD, 64 runs (172 atoms): 3,094 to 6,171 s each on 4 vCPUs (AMD EPYC, Intel Xeon).", "r²SCAN relaxation, 128 runs (172 atoms): 133 to 1,219 s each on 16 vCPUs (AMD EPYC, Intel Xeon).", "HSE06 single point, 4 runs (172 atoms): 680 to 1,584 s each on 16 vCPUs (AMD EPYC, Intel Xeon)."]}